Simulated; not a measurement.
{"material": "WIr₃ on SiGe(110)", "family": "metallic compounds on silicon and germanium", "design": {"semiconductor": "SiGe", "face": "(110)", "contact": "WIr3"}, "name": "WIr₃ on SiGe(110)", "semiconductor": "SiGe", "semiconductor_face": "(110)", "contact": "WIr3", "contact_structure": "relaxed from COD 1538094", "contact_space_group": "P6_3/mmc", "spin": "none, so any magnetic order is left out", "terminating_element": null, "segregated_element": null, "method": "Periodic cells of alternating semiconductor and contact, each with two interfaces and its own orientation of the contact, which takes the strain. The learned potential PET-MAD chose each cell's endings and arrangement. Our DFT code then relaxed all but the semiconductor's middle in r²SCAN (PAW, 480 eV). A barrier joins r²SCAN's Fermi level to the bulk's HSE06 band edges through the electrostatic potential in that middle, with spin–orbit coupling in the valence edge. It and the interface energy are means of the cell's two interfaces. The interface energy is against the bulk semiconductor and the strained contact, whose strain energy is the learned potential's, at the chemical potentials given, which are in the middle of any range that is left free, and against the pure element for any added atoms. That with no reservoir has each cell at the potentials that favour it least, of those that the two crystals allow. A relaxation has settled once its forces are under 0.12 eV/Å and the next step promises under 0.03 eV, or once they are under 0.35 eV/Å and two steps have gained under 0.03 eV.", "check_against_measurements": {"summary": "This method failed its comparison with measurements on such contacts. Against published barriers of 12 compound contacts on Si and Ge, half of them sputtered nitrides and most with one reading, it was 0.30 eV off (root mean square). The difference between two contacts was 0.36 eV off, which is worse than the 0.26 eV of predicting none, and had the right sign in only 7 of 18 pairs that differ by 0.2 eV or more. Three of the nitrides, including the worst miss, had an amorphous layer at the interface, which the calculation lacks, but it fails without them too. SiGe and interface energies are unchecked. So these values are this method's, and aren't known to be a real contact's.", "properties": {}}, "notes": ["every interface is clean and at 0 K; the search lets the outer 3 to 4 Å of each crystal mix, which for a reactive metal can take up most or all of the contact, as that may be only 11 Å thick", "the search is short and can miss the lowest arrangement, and the barriers have no image lowering or band bending", "the k-mesh is shifted to leave out the zone's centre, so states at a band's very edge aren't sampled; a negative barrier means that the Fermi level lies in the band, and its size is rough", "VASP supplied the band edges' small steps from the k-mesh to the true extrema, and the spin–orbit shift", "SiGe is an ordered crystal, which stands for the alloy with equal parts"], "caution": "Some of these results are doubtful; see the notes after them.", "electron_barrier_eV": 0.78, "hole_barrier_eV": 0.25, "hse06_band_gap_eV": 1.03, "interface_energy_J_per_m2": 0.8, "interface_energy_with_no_reservoir_J_per_m2": 0.95, "values_are": "means over the cells", "cells_without_a_result": 0, "barrier_standard_error_eV": 0.18, "barrier_standard_error_is": "from the difference between a cell's two interfaces", "chemical_potentials_against_the_elements_eV": {"Si": 0.01, "Ge": 0.01, "W": -0.74, "Ir": -0.24}, "cells": [{"contact_face": "(20-21)", "contact_strains_percent": [0.7, -2.0], "area_angstrom2": 108.7, "formula": "Ge65Ir77Si66W23", "electron_barrier_eV": 0.78, "hole_barrier_eV": 0.25, "interface_energy_J_per_m2": 0.8, "rough_electron_barriers_at_the_semiconductors_upper_and_lower_faces_from_the_field_in_its_middle_eV": [0.6, 0.96], "k_mesh": [6, 2, 1], "largest_force_eV_per_angstrom": 0.081, "relaxation_settled": true, "thickest_mixed_layer_angstrom": 3.9, "contact_atoms": 100, "contact_atoms_over_3.6_angstrom_from_the_semiconductors": 50, "structure_from_the_learned_potential": {"lattice_angstrom": [[0.0, 5.545, 0.0], [-19.603, 0.0, 0.0], [3.267, 2.533, 38.405]], "species": ["W", "W", "Ir", "Ir", "Ir", "Ir", "W", "Si", "W", "Si", "Ir", "Ir", "Ir", "Si", "Ir", "Si", "Ge", "Ir", "Ir", "Ir", "Si", "Ir", "Ir", "Si", "Ge", "Ge", "Ge", "Si", "Ir", "Si", "Si", "Ir", "Ge", "Si", "Ge", "Ge", "Si", "Ge", "Ge", "Ge", "Ge", "Si", "Si", "Si", "Ge", "Si", "Ge", "Si", "Ge", "Ge", "Si", "Si", "Si", "Si", "Si", "Ge", "Ge", "Ge", "Ge", "Ge", "Si", "Si", "Si", "Si", "Si", "Ge", "Ge", "Ge", "Ge", "Ge", "Si", "Si", "Si", "Si", "Si", "Ge", "Ge", "Ge", "Ge", "Ge", "Si", "Si", "Si", "Si", "Si", "Ge", "Ge", "Ge", "Ge", "Ge", "Si", "Si", "Si", "Si", "Si", "Ge", "Ge", "Ge", "Ge", "Ge", "Si", "Si", "Si", "Si", "Si", "Ge", "Ge", "Ge", "Ge", "Ge", "Si", "Si", "Si", "Si", "Si", "Ge", "Ge", "Ge", "Ge", "Ge", "Ge", "Ge", "Si", "Ge", "Si", "Ge", "Si", "Si", "Ge", "Si", "Si", "Si", "Ge", "Ge", "Si", "Ge", "Ge", "Si", "Si", "Ge", "Ge", "Ir", "Ge", "Ge", "Ir", "Si", "Ir", "Si", "Si", "Ge", "Si", "Ge", "Ir", "Ir", "Ir", "W", "Ir", "Ir", "Si", "Ir", "Ir", "Ir", "Ir", "W", "Ir", "W", "Ir", "Ir", "Ir", "W", "Ir", "Ir", "Ir", "W", "Ir", "Ir", "Ir", "Ir", "Ir", "Ir", "W", "Ir", "W", "Ir", "Ir", "Ir", "Ir", "W", "W", "Ir", "Ir", "Ir", "Ir", "Ir", "Ir", "W", "W", "Ir", "Ir", "Ir", "Ir", "Ir", "Ir", "W", "W", "Ir", "Ir", "Ir", "Ir", "Ir", "Ir", "W", "W", "Ir", "Ir", "Ir", "Ir", "Ir", "Ir", "W", "W", "Ir", "Ir", "Ir", "Ir", "Ir", "Ir", "W", "W", "Ir", "Ir"], "cartesian_positions_angstrom": [[-12.706, 2.8, -14.399], [-3.038, 5.601, -14.394], [-7.614, 1.41, -14.312], [-17.498, 4.201, -14.158], [-17.52, 1.422, -14.159], [-7.506, 4.181, -14.172], [-0.146, 2.797, -13.928], [-15.003, 1.162, -13.985], [-9.804, 5.364, -13.837], [-5.231, 1.696, -14.024], [-3.122, 2.889, -14.084], [-14.754, 4.267, -13.893], [-0.444, 5.556, -13.698], [-5.148, 4.409, -13.539], [-10.192, 2.678, -13.66], [-11.887, 1.012, -12.819], [-1.848, 1.6, -12.214], [-12.027, 4.338, -12.133], [-13.925, 2.137, -12.111], [-4.21, 0.736, -12.046], [-2.487, 4.336, -12.163], [-16.146, 0.12, -11.999], [-6.2, 2.837, -12.015], [-18.504, 0.18, -11.984], [-8.446, 1.463, -12.054], [-17.363, 3.225, -11.852], [-8.086, 4.383, -11.604], [-14.332, 4.308, -11.487], [-0.342, 3.709, -11.4], [-10.157, 3.281, -11.289], [-4.57, 4.264, -10.811], [-17.958, 1.592, -10.138], [-5.704, 1.422, -10.023], [-11.884, 5.437, -9.946], [-0.978, 1.921, -9.808], [-13.683, 1.507, -9.72], [-19.509, 5.333, -9.678], [-9.966, 1.419, -9.67], [-15.881, 0.414, -9.543], [-7.771, 0.152, -9.567], [-3.95, 4.144, -8.176], [-17.698, 2.711, -8.012], [-5.774, 2.646, -7.892], [-1.93, 2.867, -7.818], [-11.762, 4.22, -7.836], [-13.744, 2.893, -7.808], [-15.783, 4.177, -7.821], [-9.84, 2.795, -7.744], [-7.774, 4.026, -7.783], [-19.564, 4.195, -7.613], [-11.778, 0.035, -5.875], [-7.81, -0.042, -5.886], [-3.912, -0.088, -6.028], [0.021, 0.099, -5.789], [-15.708, 0.009, -5.872], [-13.744, 1.417, -5.893], [-9.782, 1.354, -5.844], [-5.839, 1.335, -5.887], [-2.001, 1.389, -5.908], [-17.621, 1.452, -5.919], [-9.802, 2.772, -3.921], [-5.881, 2.772, -3.921], [-1.96, 2.772, -3.921], [-17.643, 2.772, -3.921], [-13.722, 2.772, -3.921], [-11.762, 4.158, -3.921], [-7.841, 4.158, -3.921], [-3.921, 4.158, -3.921], [0.0, 4.158, -3.921], [-15.682, 4.158, -3.921], [-7.841, 0.0, -1.96], [-3.921, 0.0, -1.96], [0.0, 0.0, -1.96], [-15.682, 0.0, -1.96], [-11.762, 0.0, -1.96], [-9.802, 1.386, -1.96], [-5.881, 1.386, -1.96], [-1.96, 1.386, -1.96], [-17.643, 1.386, -1.96], [-13.722, 1.386, -1.96], [-5.881, 2.772, 0.0], [-1.96, 2.772, 0.0], [-17.643, 2.772, 0.0], [-13.722, 2.772, 0.0], [-9.802, 2.772, 0.0], [-7.841, 4.158, 0.0], [-3.921, 4.158, 0.0], [0.0, 4.158, 0.0], [-15.682, 4.158, 0.0], [-11.762, 4.158, 0.0], [-3.921, 0.0, 1.96], [0.0, 0.0, 1.96], [-15.682, 0.0, 1.96], [-11.762, 0.0, 1.96], [-7.841, 0.0, 1.96], [-5.881, 1.386, 1.96], [-1.96, 1.386, 1.96], [-17.643, 1.386, 1.96], [-13.722, 1.386, 1.96], [-9.802, 1.386, 1.96], [-1.96, 2.772, 3.921], [-17.643, 2.772, 3.921], [-13.722, 2.772, 3.921], [-9.802, 2.772, 3.921], [-5.881, 2.772, 3.921], [-3.921, 4.158, 3.921], [0.0, 4.158, 3.921], [-15.682, 4.158, 3.921], [-11.762, 4.158, 3.921], [-7.841, 4.158, 3.921], [0.013, 0.035, 5.82], [-15.653, -0.055, 5.916], [-11.763, -0.002, 5.897], [-7.863, -0.0, 5.913], [-3.961, 0.016, 5.885], [-1.982, 1.358, 5.842], [-17.603, 1.376, 5.905], [-13.711, 1.378, 5.913], [-9.801, 1.396, 5.887], [-5.923, 1.427, 5.903], [-19.62, 4.119, 7.677], [-15.6, 4.037, 7.866], [-1.97, 2.772, 7.756], [-11.749, 4.176, 7.861], [-5.96, 2.883, 7.842], [-3.923, 4.144, 7.832], [-9.82, 2.782, 7.852], [-17.658, 2.771, 7.883], [-7.942, 4.288, 7.976], [-13.592, 2.66, 7.967], [-15.734, 0.121, 9.59], [-0.088, 5.465, 9.597], [-5.781, 1.388, 9.667], [-1.96, 1.427, 9.706], [-3.851, 5.573, 9.75], [-17.768, 1.301, 9.78], [-10.162, 1.642, 9.941], [-7.863, 0.236, 9.999], [-11.474, 5.12, 10.072], [-13.719, 1.388, 10.075], [-0.044, 4.094, 11.54], [-10.846, 3.392, 11.624], [-7.769, 4.097, 11.727], [-15.65, 5.013, 11.816], [-13.069, 5.121, 11.808], [-5.91, 2.302, 11.85], [-8.552, 1.737, 11.974], [-1.9, 2.423, 11.913], [-13.135, 2.615, 12.176], [-3.736, 5.227, 12.126], [-18.016, 1.348, 12.223], [-10.009, 5.377, 12.994], [-14.634, 1.106, 13.58], [-5.196, 3.884, 13.558], [-19.538, 5.39, 13.553], [-0.03, 2.626, 13.617], [-14.655, 3.849, 13.696], [-5.13, 1.076, 13.657], [-9.943, 2.535, 13.846], [-7.546, 5.302, 13.866], [-2.414, 3.926, 13.786], [-11.914, 1.14, 13.943], [-2.383, 1.164, 13.839], [-16.973, 5.308, 14.007], [-16.942, 2.529, 14.008], [-7.345, 2.488, 14.117], [-11.959, 3.946, 14.133], [-8.887, 3.908, 15.758], [-18.574, 3.935, 15.696], [-3.973, 2.55, 15.592], [-13.644, 2.514, 15.764], [-3.922, 5.289, 15.662], [-18.581, 1.191, 15.706], [-13.654, 5.341, 15.731], [-8.85, 1.121, 15.824], [-1.302, 2.552, 15.994], [-15.929, 1.156, 16.07], [-6.223, 3.955, 16.089], [-15.912, 3.926, 16.112], [-6.204, 1.12, 16.11], [-1.279, 5.315, 15.95], [-11.09, 5.335, 16.238], [-11.096, 2.491, 16.245], [-17.494, 2.553, 17.842], [-7.712, 5.29, 17.91], [-12.626, 3.932, 17.922], [-2.824, 1.151, 17.762], [-17.496, 5.334, 17.837], [-7.743, 2.537, 17.834], [-12.624, 1.146, 17.949], [-2.815, 3.919, 17.781], [-0.175, 1.168, 18.126], [-9.976, 3.925, 18.273], [-0.172, 3.935, 18.128], [-9.969, 1.133, 18.299], [-14.874, 2.551, 18.256], [-5.068, 5.296, 18.205], [-14.892, 5.328, 18.236], [-5.094, 2.544, 18.17], [-1.716, 2.54, 19.88], [-11.533, 5.305, 20.033], [-16.429, 3.94, 20.004], [-6.607, 1.137, 19.981], [-1.736, 5.321, 19.846], [-11.528, 2.551, 19.991], [-16.435, 1.17, 20.005], [-6.604, 3.91, 20.022], [-3.982, 1.168, 20.274], [-13.803, 3.927, 20.374], [-3.97, 3.91, 20.303], [-13.806, 1.162, 20.375], [-18.692, 2.553, 20.254], [-8.857, 5.288, 20.398], [-18.687, 5.319, 20.26], [-8.857, 2.535, 20.378], [-5.467, 2.498, 22.127], [-15.31, 5.334, 22.124], [-0.625, 3.945, 21.981], [-10.414, 1.204, 22.063], [-5.518, 5.3, 22.119], [-15.37, 2.571, 22.162], [-0.607, 1.163, 21.996], [-10.429, 3.925, 22.133], [-7.757, 1.137, 22.534], [-17.634, 3.962, 22.514], [-7.772, 3.815, 22.562], [-17.63, 1.13, 22.519], [-2.796, 2.507, 22.418], [-12.66, 5.378, 22.524], [-2.883, 5.332, 22.319], [-12.709, 2.533, 22.43]]}, "structure_relaxed_in_r2scan": {"lattice_angstrom": [[0.0, 5.545, 0.0], [-19.603, 0.0, 0.0], [3.255, 2.576, 38.328]], "species": ["W", "W", "Ir", "Ir", "Ir", "Ir", "W", "Si", "W", "Si", "Ir", "Ir", "Ir", "Si", "Ir", "Si", "Ge", "Ir", "Ir", "Ir", "Si", "Ir", "Ir", "Si", "Ge", "Ge", "Ge", "Si", "Ir", "Si", "Si", "Ir", "Ge", "Si", "Ge", "Ge", "Si", "Ge", "Ge", "Ge", "Ge", "Si", "Si", "Si", "Ge", "Si", "Ge", "Si", "Ge", "Ge", "Si", "Si", "Si", "Si", "Si", "Ge", "Ge", "Ge", "Ge", "Ge", "Si", "Si", "Si", "Si", "Si", "Ge", "Ge", "Ge", "Ge", "Ge", "Si", "Si", "Si", "Si", "Si", "Ge", "Ge", "Ge", "Ge", "Ge", "Si", "Si", "Si", "Si", "Si", "Ge", "Ge", "Ge", "Ge", "Ge", "Si", "Si", "Si", "Si", "Si", "Ge", "Ge", "Ge", "Ge", "Ge", "Si", "Si", "Si", "Si", "Si", "Ge", "Ge", "Ge", "Ge", "Ge", "Si", "Si", "Si", "Si", "Si", "Ge", "Ge", "Ge", "Ge", "Ge", "Ge", "Ge", "Si", "Ge", "Si", "Ge", "Si", "Si", "Ge", "Si", "Si", "Si", "Ge", "Ge", "Si", "Ge", "Ge", "Si", "Si", "Ge", "Ge", "Ir", "Ge", "Ge", "Ir", "Si", "Ir", "Si", "Si", "Ge", "Si", "Ge", "Ir", "Ir", "Ir", "W", "Ir", "Ir", "Si", "Ir", "Ir", "Ir", "Ir", "W", "Ir", "W", "Ir", "Ir", "Ir", "W", "Ir", "Ir", "Ir", "W", "Ir", "Ir", "Ir", "Ir", "Ir", "Ir", "W", "Ir", "W", "Ir", "Ir", "Ir", "Ir", "W", "W", "Ir", "Ir", "Ir", "Ir", "Ir", "Ir", "W", "W", "Ir", "Ir", "Ir", "Ir", "Ir", "Ir", "W", "W", "Ir", "Ir", "Ir", "Ir", "Ir", "Ir", "W", "W", "Ir", "Ir", "Ir", "Ir", "Ir", "Ir", "W", "W", "Ir", "Ir", "Ir", "Ir", "Ir", "Ir", "W", "W", "Ir", "Ir"], "cartesian_positions_angstrom": [[-12.726, 2.751, -14.395], [-3.081, 5.559, -14.372], [-7.647, 1.366, -14.292], [-17.5, 4.111, -14.144], [-17.524, 1.388, -14.165], [-7.546, 4.154, -14.184], [-0.148, 2.756, -13.888], [-14.994, 1.107, -13.964], [-9.833, 5.342, -13.774], [-5.287, 1.748, -13.974], [-3.14, 2.869, -14.083], [-14.736, 4.203, -13.853], [-0.478, 5.536, -13.673], [-5.19, 4.419, -13.528], [-10.242, 2.666, -13.63], [-11.924, 0.946, -12.853], [-1.874, 1.58, -12.187], [-12.112, 4.296, -12.09], [-13.95, 2.127, -12.104], [-4.267, 0.778, -12.031], [-2.531, 4.316, -12.159], [-16.182, 0.101, -12.035], [-6.214, 2.908, -11.973], [-18.533, 0.177, -11.981], [-8.485, 1.483, -12.026], [-17.416, 3.19, -11.824], [-8.134, 4.433, -11.614], [-14.426, 4.245, -11.401], [-0.365, 3.686, -11.397], [-10.167, 3.314, -11.276], [-4.582, 4.341, -10.759], [-17.979, 1.557, -10.118], [-5.744, 1.474, -10.008], [-11.928, 5.427, -9.927], [-1.004, 1.896, -9.785], [-13.71, 1.498, -9.71], [-19.534, 5.289, -9.674], [-10.01, 1.408, -9.651], [-15.89, 0.389, -9.543], [-7.806, 0.165, -9.556], [-3.947, 4.177, -8.161], [-17.689, 2.686, -7.997], [-5.756, 2.666, -7.874], [-1.934, 2.864, -7.796], [-11.75, 4.238, -7.823], [-13.718, 2.889, -7.798], [-15.776, 4.156, -7.824], [-9.842, 2.798, -7.728], [-7.772, 4.021, -7.786], [-19.555, 4.17, -7.601], [-11.775, 0.045, -5.862], [-7.808, -0.039, -5.882], [-3.904, -0.067, -6.003], [0.024, 0.09, -5.786], [-15.706, 0.005, -5.872], [-13.747, 1.413, -5.889], [-9.781, 1.355, -5.837], [-5.84, 1.34, -5.887], [-1.992, 1.388, -5.899], [-17.62, 1.443, -5.914], [-9.802, 2.772, -3.921], [-5.881, 2.772, -3.921], [-1.96, 2.772, -3.921], [-17.643, 2.772, -3.921], [-13.722, 2.772, -3.921], [-11.762, 4.158, -3.921], [-7.841, 4.158, -3.921], [-3.921, 4.158, -3.921], [0.0, 4.158, -3.921], [-15.682, 4.158, -3.921], [-7.841, 0.0, -1.96], [-3.921, 0.0, -1.96], [0.0, 0.0, -1.96], [-15.682, 0.0, -1.96], [-11.762, 0.0, -1.96], [-9.802, 1.386, -1.96], [-5.881, 1.386, -1.96], [-1.96, 1.386, -1.96], [-17.643, 1.386, -1.96], [-13.722, 1.386, -1.96], [-5.881, 2.772, 0.0], [-1.96, 2.772, 0.0], [-17.643, 2.772, 0.0], [-13.722, 2.772, 0.0], [-9.802, 2.772, 0.0], [-7.841, 4.158, 0.0], [-3.921, 4.158, 0.0], [0.0, 4.158, 0.0], [-15.682, 4.158, 0.0], [-11.762, 4.158, 0.0], [-3.921, 0.0, 1.96], [0.0, 0.0, 1.96], [-15.682, 0.0, 1.96], [-11.762, 0.0, 1.96], [-7.841, 0.0, 1.96], [-5.881, 1.386, 1.96], [-1.96, 1.386, 1.96], [-17.643, 1.386, 1.96], [-13.722, 1.386, 1.96], [-9.802, 1.386, 1.96], [-1.96, 2.772, 3.921], [-17.643, 2.772, 3.921], [-13.722, 2.772, 3.921], [-9.802, 2.772, 3.921], [-5.881, 2.772, 3.921], [-3.921, 4.158, 3.921], [0.0, 4.158, 3.921], [-15.682, 4.158, 3.921], [-11.762, 4.158, 3.921], [-7.841, 4.158, 3.921], [0.017, 0.041, 5.814], [-15.648, -0.056, 5.912], [-11.75, 0.0, 5.887], [-7.86, -0.001, 5.911], [-3.955, 0.02, 5.886], [-1.978, 1.358, 5.839], [-17.601, 1.377, 5.908], [-13.707, 1.372, 5.906], [-9.794, 1.399, 5.882], [-5.921, 1.425, 5.897], [-19.615, 4.144, 7.679], [-15.59, 4.029, 7.864], [-1.949, 2.787, 7.736], [-11.729, 4.177, 7.856], [-5.948, 2.886, 7.829], [-3.911, 4.14, 7.828], [-9.806, 2.759, 7.854], [-17.662, 2.784, 7.879], [-7.941, 4.288, 7.983], [-13.571, 2.659, 7.945], [-15.735, 0.138, 9.561], [-0.088, 5.477, 9.603], [-5.771, 1.364, 9.628], [-1.952, 1.456, 9.696], [-3.824, 5.586, 9.735], [-17.766, 1.319, 9.794], [-10.191, 1.659, 9.956], [-7.821, 0.204, 10.027], [-11.447, 5.091, 10.064], [-13.741, 1.407, 10.062], [-0.083, 4.082, 11.542], [-10.887, 3.361, 11.644], [-7.559, 4.102, 11.758], [-15.609, 5.016, 11.778], [-13.036, 5.141, 11.803], [-5.936, 2.241, 11.817], [-8.545, 1.706, 11.922], [-1.929, 2.39, 11.919], [-13.208, 2.613, 12.144], [-3.71, 5.239, 12.117], [-17.977, 1.373, 12.21], [-10.005, 5.397, 12.934], [-14.647, 1.102, 13.565], [-5.22, 3.898, 13.52], [-19.498, 5.373, 13.532], [-0.036, 2.593, 13.617], [-14.701, 3.869, 13.696], [-5.141, 1.086, 13.624], [-9.924, 2.589, 13.818], [-7.526, 5.325, 13.912], [-2.439, 3.891, 13.793], [-11.861, 1.161, 13.916], [-2.415, 1.162, 13.848], [-16.939, 5.327, 13.968], [-16.972, 2.51, 14.037], [-7.361, 2.5, 14.097], [-11.999, 3.947, 14.156], [-8.897, 3.911, 15.758], [-18.579, 3.934, 15.664], [-3.986, 2.529, 15.554], [-13.686, 2.526, 15.751], [-3.942, 5.276, 15.621], [-18.596, 1.178, 15.692], [-13.653, 5.339, 15.675], [-8.868, 1.142, 15.811], [-1.301, 2.554, 15.988], [-15.936, 1.144, 16.109], [-6.23, 3.943, 16.084], [-15.93, 3.939, 16.111], [-6.225, 1.109, 16.09], [-1.295, 5.315, 15.921], [-11.098, 5.342, 16.23], [-11.127, 2.511, 16.201], [-17.516, 2.556, 17.813], [-7.728, 5.295, 17.861], [-12.623, 3.936, 17.906], [-2.822, 1.142, 17.717], [-17.502, 5.326, 17.812], [-7.738, 2.534, 17.814], [-12.624, 1.159, 17.916], [-2.819, 3.939, 17.741], [-0.18, 1.161, 18.114], [-9.976, 3.931, 18.259], [-0.176, 3.936, 18.107], [-9.97, 1.138, 18.281], [-14.869, 2.55, 18.222], [-5.08, 5.299, 18.186], [-14.862, 5.328, 18.223], [-5.062, 2.54, 18.156], [-1.727, 2.542, 19.828], [-11.543, 5.3, 19.986], [-16.424, 3.937, 19.943], [-6.61, 1.147, 19.918], [-1.742, 5.313, 19.814], [-11.542, 2.549, 19.952], [-16.433, 1.174, 19.932], [-6.609, 3.927, 19.961], [-3.981, 1.179, 20.249], [-13.815, 3.93, 20.362], [-3.98, 3.894, 20.274], [-13.808, 1.135, 20.368], [-18.685, 2.554, 20.224], [-8.848, 5.303, 20.357], [-18.678, 5.324, 20.231], [-8.862, 2.542, 20.344], [-5.482, 2.494, 22.065], [-15.345, 5.321, 22.057], [-0.614, 3.934, 21.917], [-10.404, 1.211, 22.012], [-5.504, 5.291, 22.08], [-15.365, 2.556, 22.135], [-0.594, 1.18, 21.917], [-10.418, 3.928, 22.061], [-7.738, 1.123, 22.453], [-17.626, 3.948, 22.462], [-7.768, 3.81, 22.56], [-17.626, 1.13, 22.474], [-2.788, 2.502, 22.413], [-12.678, 5.384, 22.478], [-2.865, 5.32, 22.273], [-12.681, 2.526, 22.412]]}}], "notes_on_the_results": {"notes": ["at hole barriers under 0.13 eV the Fermi level is inside r²SCAN's own valence band, whose holes may hold the barrier up", "in its cell the two crystals have mixed, so the interface isn't abrupt: the barrier there is that of the mixed layer found, and not of the contact's own crystal and face, and the interface energy includes the heat of that reaction, as far as this thin cell and short search let it go", "the search could add or remove atoms at the chemical potentials given, as if from a reservoir, and the interface energy includes what that gained; had the two crystals been their only source, with pure elements left over, the same cells would give 0.95 J/m², or less if those elements reacted in turn"]}, "run_times": ["structure search with the learned potential PET-MAD, 2 runs (231 to 260 atoms): 1,025 to 1,349 s each on 16 vCPUs (AMD EPYC).", "r²SCAN relaxation in our DFT code (231 atoms): 406 s on 60 vCPUs (Intel Xeon).", "r²SCAN single point in our DFT code (231 atoms): 1,035 s on 60 vCPUs (Intel Xeon)."]}